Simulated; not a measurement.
{"formula": "KZnBe3F9", "space_group": "P-6c2", "property": "electric field gradients and quadrupole couplings", "method": {"name": "r²SCAN", "program": "dft", "known_error": "In our tests on 74 crystals, 83 quadrupole couplings of various elements lay typically 10% from the measured ones, and within 25% four times in five, though small ones can be far off."}, "notes": ["The gradients are for atoms at rest. Vzz is the tensor's principal value of largest size. A coupling is the size of eQVzz/h, for the isotope's tabulated quadrupole moment Q (Stone, IAEA, INDC(NDS)-0833, 2021). A site's number counts its element's sites in the structure's order.", "The remaining notes are on the crystal's structure and ground state.", "The gap of a halide in r²SCAN is typically 25 to 35% too narrow, by our tests."], "values": {"sites": {"K": {"Vzz_1e21_V_per_m2": 2.13, "asymmetry": 0.0, "isotope": "39K", "quadrupole_coupling_size_MHz": 3.11, "highest_NQR_line_MHz": 1.55}, "Zn": {"Vzz_1e21_V_per_m2": 0.031, "asymmetry": 0.0, "Vzz_axis": "along c", "isotope": "67Zn", "quadrupole_coupling_size_MHz": 0.091, "highest_NQR_line_MHz": 0.027}, "Be": {"Vzz_1e21_V_per_m2": 0.21, "asymmetry": 0.73, "isotope": "9Be", "quadrupole_coupling_size_MHz": 0.269, "highest_NQR_line_MHz": 0.146}, "F1": {"Vzz_1e21_V_per_m2": 8.8, "asymmetry": 0.37}, "F2": {"Vzz_1e21_V_per_m2": 8.22, "asymmetry": 0.46}}}, "structure": {"cell": {"a": 6.566, "c": 9.635}, "sites": [["K", "2a", 0, 0, 0], ["Zn", "2c", "1/3", "2/3", 0], ["Be", "6k", 0.4475, 0.0555, 0.25], ["F", "6k", 0.4237, 0.2833, 0.25], ["F", "12l", 0.0822, 0.4094, 0.1182]], "relaxed_in": "r²SCAN", "starting_structure": "a measured one from the Crystallography Open Database"}, "ground_state": {"method": "r²SCAN", "program": "dft", "energy_above_hull_meV_per_atom": 0, "magnetic_order": "none"}, "run_times": {"this_property": ["r²SCAN single point with electric field gradients (28 atoms, 144 k-points): 18 s on 4 vCPUs (AMD EPYC)."]}}